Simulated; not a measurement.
{"formula": "BaAcMnN4", "space_group": "P2_1/m", "property": "Bader charges", "method": {"name": "r²SCAN, with Bader's analysis of the density", "program": "our DFT code", "known_error": "In our tests on over 100 crystals, our DFT code's and VASP's mean charges of an element differed by 0.01 e in the median, and by about 0.3 e at most, in perchlorates, where our DFT code's match a calculation with all the electrons."}, "notes": ["A Bader charge is not an oxidation state: in a salt it's usually smaller, and in an alloy it also counts how the atoms share the space.", "Our own script averages the atoms' charges, and gives any maximum of the density on a bond between two like atoms of a non-metal or metalloid to those atoms.", "The values leave out spin–orbit coupling.", "The remaining notes are on the crystal's structure and ground state.", "The gap in r²SCAN is typically 20 to 30% too narrow, by our tests."], "values": {"mean_charges_e": {"Ba": 1.51, "Mn": 1.56, "Ac": 2.11, "N": -1.3}, "mean_basin_volumes_Å3": {"Ba": 26.1, "Mn": 7.5, "Ac": 22.0, "N": 17.1}}, "structure": {"cell": {"a": 5.99, "b": 5.569, "c": 7.705, "beta": 105.7}, "sites": [["Ba", "2e", 0.2259, 0.25, 0.4431], ["Mn", "2e", 0.7141, 0.25, 0.7984], ["Ac", "2e", 0.2639, 0.25, 0.9578], ["N", "2e", 0.8602, 0.25, 0.0197], ["N", "2e", 0.908, 0.25, 0.6752], ["N", "4f", 0.4573, 0.5085, 0.2432]], "relaxed_in": "r²SCAN", "starting_structure": "a calculated one from the Alexandria database"}, "ground_state": {"method": "r²SCAN", "program": "our DFT code", "energy_above_hull_meV_per_atom": 51, "magnetic_order": "none"}, "run_times": {"this_property": ["Our DFT code, r²SCAN single point with Bader charges (14 atoms, 160 k-points): 72 s on 4 vCPUs (Intel Xeon)."]}}